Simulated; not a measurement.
{"formula": "NbI2Br2Cl", "space_group": "P-1", "property": "Bader charges", "method": {"name": "r²SCAN+rVV10, with Bader's analysis of the density", "program": "our DFT code", "known_error": "In our tests on over 100 crystals, our DFT code's and VASP's mean charges of an element differed by 0.01 e in the median, and by about 0.3 e at most, in perchlorates, where our DFT code's match a calculation with all the electrons."}, "notes": ["Sites are numbered by element in the order of the structure's list, and are given only where an element's atoms differ by 0.05 e or more.", "A Bader charge is not an oxidation state: in a salt it's usually smaller, and in an alloy it also counts how the atoms share the space.", "Our own script averages the atoms' charges, and gives any maximum of the density on a bond between two like atoms of a non-metal or metalloid to those atoms.", "The values leave out spin–orbit coupling.", "The remaining notes are on the crystal's structure and ground state.", "With spin–orbit coupling a gap in r²SCAN+rVV10 is usually too narrow, so it needn't be nearer the real one than the gap without."], "caution": "The crystal's structure or ground state is in some doubt; see the notes after the results.", "structure": {"cell": {"a": 6.346, "b": 7.217, "c": 10.157, "alpha": 106.91, "beta": 90.69, "gamma": 114.66}, "sites": [["Nb", "2i", 0.1083, 0.2156, 0.2238], ["I", "2i", 0.1219, 0.8244, 0.5628], ["I", "2i", 0.2869, 0.1788, 0.9551], ["Br", "2i", 0.0844, 0.5882, 0.8499], ["Br", "2i", 0.4707, 0.5424, 0.3297], ["Cl", "2i", 0.2728, -0.0098, 0.2468]], "relaxed_in": "r²SCAN+rVV10", "starting_structure": "a calculated one from the Open Quantum Materials Database"}, "values": {"mean_charges_e": {"Nb": 2.03, "I": -0.32, "Br": -0.42, "Cl": -0.53}, "charges_of_unlike_sites_e": {"I1": -0.26, "I2": -0.39}, "mean_basin_volumes_Å3": {"Nb": 12.9, "I": 42.8, "Br": 35.5, "Cl": 30.5}}, "ground_state": {"method": "r²SCAN+rVV10", "program": "our DFT code", "energy_above_hull_meV_per_atom": 8, "magnetic_order": "none"}, "notes_on_the_results": {"notes": ["The remaining notes are on the crystal's structure and ground state.", "In our tests on crystals of molecules, so narrow a gap in r²SCAN+rVV10 was typically 25 to 40% narrower than HSE06's."]}, "run_times": {"this_property": ["Our DFT code, r²SCAN+rVV10 single point with Bader charges (12 atoms, 100 k-points): 31 s on 16 vCPUs (Intel Xeon)."]}}